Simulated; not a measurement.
{"formula": "Cr3S4", "space_group": "P6_3/m", "property": "orbital make-up of the electronic states", "method": {"name": "r²SCAN, with Löwdin's projections of the states", "program": "our DFT code", "known_error": "In our tests on 61 crystals, our DFT code and VASP agreed within 0.05 eV on a centre and 1 point on a share nine times in ten, but another choice of orbitals often changes a share by 10 to 60% of itself, and typically moves a centre by 0.1 eV, or by 0.3 for an early metal's d and 0.7 for a metal's p."}, "notes": ["Our DFT code projects the states on free atoms' orbitals, made orthogonal by Löwdin's method, and our own script averages over energy, so counts and shares are approximate.", "A shell's centre is the mean energy of the middle 80% of its filled states, over all its element's atoms, and its marks are the means around their 10% and 90% points. Its count includes its share of the bonds, so a formally empty shell has one too.", "Energies are from the Fermi level, and states are counted down to −17 eV. A shell may have gaps between its marks, so its centre is a mean and needn't be a level. Weight in a distant band can pull a mark far out, and the centre too.", "Densities of states are of both spins, and are converged to about 5%, except beside narrow peaks and in dips. Those at the Fermi level are averaged over about 0.1 eV, so beside a steep edge they take in its tail.", "The rest of the states lies in shells that aren't named, such as most elements' outer s, or in no orbital, as between the atoms. Most metals' empty p shells aren't projected on, so their neighbours' counts and shares take in part of that weight.", "The remaining notes are on the crystal's structure and ground state.", "A non-collinear magnetic order, of which none was calculated, may be lower.", "Without a U, r²SCAN can turn an insulating sulfide or selenide with moments into a metal, as r²SCAN did GaV₄S₈ in our tests, though most such metals had no gap in HSE06 either.", "r²SCAN can give a metal moments that are too large, or that the real one lacks, and can choose the wrong order.", "r²SCAN's large moments on Cr made several metals' volumes over 5% too large in our tests."], "caution": "The crystal's structure or ground state is in some doubt; see the notes after the results.", "values": {"filled_shells": {"Cr 3d": {"electrons_per_atom": 4.8, "centre_eV": -3.11, "lower_mark_eV": -6.5, "upper_mark_eV": -1.3}, "S 3p": {"electrons_per_atom": 4.7, "centre_eV": -4.42, "lower_mark_eV": -6.6, "upper_mark_eV": -2.1}}, "states_at_the_fermi_level_per_eV_per_atom": 0.45, "mean_states_per_eV_per_atom_in_ranges_from_the_fermi_level": {"−1.5 to 0 eV": 0.23, "−0.3 to 0 eV": 0.38, "0 to 0.3 eV": 0.43, "0 to 1.5 eV": 0.58}, "shares_at_the_fermi_level_percent": {"Cr 3d": 70, "S 3p": 22, "the rest": 8}, "states_at_the_fermi_level_per_eV_per_atom_of_its_element": {"Cr 3d": 0.74, "S 3p": 0.18}}, "structure": {"cell": {"a": 9.25, "c": 3.487}, "sites": [["Cr", "6h", 0.4825, 0.1323, 0.25], ["S", "2c", "1/3", "2/3", 0.25], ["S", "6h", 0.3555, 0.3131, 0.25]], "relaxed_in": "r²SCAN", "starting_structure": "a guess, made by putting other elements into another crystal's structure, and relaxing or resizing it with learned potentials"}, "ground_state": {"method": "r²SCAN", "program": "our DFT code", "energy_above_hull_meV_per_atom": 60, "magnetic_order": "antiferromagnetic"}, "notes_on_the_results": {"notes": ["Within 1.5 eV of the Fermi level the density of states, per eV and atom and averaged over about 0.1 eV, is highest (0.77) at the upper end of that range. Unaveraged, it is under 0.002, as in a gap or a very light band, from about −1.03 to −0.43 eV.", "The remaining notes are on the crystal's structure and ground state.", "The crystal lies 60 meV per atom above another structure of this formula, one from the Materials Project in space group C2/m.", "In its magnetic order, a distortion strains the crystal by up to 0.6% and shifts atoms by up to 0.03 Å, which is averaged out in the structure that is given."]}, "run_times": {"this_property": ["Our DFT code, r²SCAN single point with density of states (14 atoms, 250 k-points, 1,368-point k-mesh for the density of states, spin-polarised): 4.0 min on 16 vCPUs (AMD EPYC)."]}}